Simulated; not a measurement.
{"formula": "TiV2O7", "space_group": "Pa-3", "property": "electronic permittivity and Born charges", "method": {"name": "HSE06 perturbation theory, with the ions held, on the structure from r²SCAN", "program": "dft", "known_error": "In our tests of HSE06 on 19 crystals without moments, the electronic permittivity was typically 2% from the measured one, and at worst 35% too low."}, "notes": ["Those differ slightly, which adds to the error of any difference between the runs, and can by itself fail a check.", "The indices and the reflectance, at normal incidence, hold well below the gap and above the vibrations, and the polarisability is by Clausius and Mossotti's relation.", "Tensors have x along a and y in the plane of a and b, and a Born tensor is that of the atom at its site's listed position, with a row for each direction of the field. An element's sites are numbered in the structure's order.", "The structure's stability wasn't tested in HSE06.", "The remaining notes are on the crystal's structure and ground state.", "In our tests on thirteen oxides of pentavalent V, the gap in r²SCAN was from 13% narrower than the measured one to 30% wider, and more often wider."], "caution": "Some of these results are doubtful; see the notes after them.", "values": {"electronic_permittivity": 4.38, "refractive_index": 2.09, "principal_refractive_indices": [2.093, 2.093, 2.093], "birefringence": 0.0, "reflectance_below_the_gap": 0.125, "electronic_polarisability_Å3_per_formula_unit": 19.9, "electronic_permittivity_tensor": [[4.38, 0, 0], [0, 4.38, 0], [0, 0, 4.38]], "born_charges_e": [{"site": "Ti", "mean": 8.61, "tensor": [[8.61, 0.85, -1.09], [-1.09, 8.61, 0.85], [0.85, -1.09, 8.61]]}, {"site": "V", "mean": 5.49, "tensor": [[5.49, 0.09, -0.43], [-0.43, 5.49, 0.09], [0.09, -0.43, 5.49]]}, {"site": "O1", "mean": -2.51, "tensor": [[-2.51, -1.99, -1.99], [-1.99, -2.51, -1.99], [-1.99, -1.99, -2.51]]}, {"site": "O2", "mean": -2.85, "tensor": [[-1.31, -1.37, 0.51], [-1.58, -5.96, 1.39], [0.38, 1.24, -1.26]]}]}, "structure": {"cell": {"a": 8.566}, "sites": [["Ti", "4a", 0, 0, 0], ["V", "8c", 0.3812, 0.3812, 0.3812], ["O", "4b", 0.5, 0.5, 0.5], ["O", "24d", 0.0643, 0.6933, 0.4013]], "relaxed_in": "r²SCAN", "starting_structure": "a calculated one from the Materials Project"}, "ground_state": {"method": "r²SCAN", "program": "dft", "energy_above_hull_meV_per_atom": 0, "magnetic_order": "none"}, "notes_on_the_results": {"notes": ["The field's k-mesh was a little too coarse. So HSE06's response is corrected by two thirds of the change that r²SCAN shows from that mesh to a converged one, since HSE06's electronic permittivity changed by about that share in our tests. Uncorrected, the mean electronic permittivity is 4.36."]}, "run_times": {"this_property": ["HSE06 single point (40 atoms, 2×2×2 k-mesh): 23 s on 16 vCPUs (AMD EPYC).", "HSE06 DFPT permittivity and Born charges with their ground state (40 atoms, 2×2×2 k-mesh): 7.2 min on 32 vCPUs (AMD EPYC).", "r²SCAN DFPT permittivity and Born charges with their ground state (40 atoms, 2×2×2 k-mesh): 77 s on 16 vCPUs (AMD EPYC).", "r²SCAN DFPT permittivity and Born charges with their ground state (40 atoms, 32 k-points, further k-points of its own for the field's response): 4 s on one H100 GPU.", "Together these used 4.3 vCPU-hours and 4 s of an H100."]}}